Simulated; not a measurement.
{"formula": "AuRu2O3F6", "space_group": "Cm", "property": "core-level binding energy in X-ray photoemission", "of": {"line": "F 1s"}, "method": {"name": "HSE06 without the valence electrons' spin–orbit coupling, with a core electron taken out of one atom in a supercell of 48 atoms, and the valence electrons relaxed (ΔSCF)", "program": "dft", "known_error": "In our tests without moments, this calculation in HSE06 missed 25 measured lines of B to Ti by 0.45 eV on average, mostly on the low side."}, "notes": ["The spins were started in the crystal's ferrimagnetic order.", "Counted from the valence band's top, an energy tells as much of that top as of the atom's charge, and a spectrum that is counted from the Fermi level would lie higher.", "The sites of F are numbered as the structure lists them, and a value without a site is the mean over its atoms.", "The energies are the calculation's own, with no measured line to set their scale. In the supercell, the DFT code's search for a lower state of the electrons was off. Satellites, vibrations and surfaces are left out.", "The remaining notes are on the crystal's structure and ground state.", "The magnetic orders were compared without spin–orbit coupling, which is strong on Ru, and can change which is lowest.", "r²SCAN can choose the wrong magnetic order, or give one to a crystal that really has none."], "caution": "The crystal's structure or ground state is in some doubt; see the notes after the results.", "values": {"binding_energy_from_the_valence_band_top_eV": 680.64, "binding_energy_from_the_valence_band_top_by_site_eV": {"F1": 679.97, "F2": 679.83, "F3": 681.02, "F4": 680.99}, "counted_from": "the valence band's top"}, "structure": {"cell": {"a": 9.005, "b": 5.48, "c": 7.48, "beta": 109.15}, "sites": [["Au", "2a", 0, 0, 0], ["Ru", "2a", 0.3281, 0, 0.6588], ["Ru", "2a", 0.5997, 0, 0.4031], ["O", "2a", 0.4209, 0, 0.473], ["O", "4b", 0.1919, 0.25, 0.5664], ["F", "2a", 0.2821, 0, 0.888], ["F", "2a", 0.7653, 0, 0.303], ["F", "4b", 0.4957, 0.2395, 0.7939], ["F", "4b", 0.4966, 0.2423, 0.205]], "relaxed_in": "r²SCAN", "starting_structure": "a calculated one from the Alexandria database"}, "ground_state": {"method": "r²SCAN", "program": "dft", "energy_above_hull_meV_per_atom": 56, "magnetic_order": "ferrimagnetic"}, "notes_on_the_results": {"notes": ["The same calculation in plain r²SCAN gives a mean of 682.35 eV. Part of that difference is the core's own, and alike in all of the element's crystals.", "The hole leaves the supercell charged. The DFT code adds 0.26 eV for its periodic images, with the electrons' permittivity of 5.9 to 12.5 that it gives in PBEsol+U.", "The remaining notes are on the crystal's structure and ground state.", "The crystal's relaxation began in space group C2/m with 12 atoms in the primitive cell, and didn't keep that symmetry.", "Without a U, the gap in r²SCAN of a compound with moments on an open d shell can be several times too narrow."]}, "run_times": {"this_property": ["HSE06 single point (12 atoms, 48 k-points, spin-polarised): 36 s on 16 vCPUs (AMD EPYC).", "PBEsol+U DFPT permittivity and Born charges with their ground state (12 atoms, 192 k-points, further k-points of its own for the field's response, spin-polarised): 78 s on 16 vCPUs (AMD EPYC).", "pydefect, image-charge correction: 2 s on 4 vCPUs (AMD EPYC).", "HSE06 ΔSCF core-level binding energy from a ground state and a core-hole run, 4 runs (48 atoms, 12 k-points, spin-polarised): 25 to 40 min each on 32 vCPUs, summing to 2.2 h.", "r²SCAN single point (12 atoms, 48 k-points, spin-polarised): 8 s on 4 vCPUs (AMD EPYC).", "r²SCAN ΔSCF core-level binding energy from a ground state and a core-hole run, 4 runs (48 atoms, 12 k-points, spin-polarised): 69 s to 3.7 min each on 16 vCPUs, summing to 9.0 min.", "Together these used 73 vCPU-hours."]}}